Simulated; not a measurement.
{"property": "binding of a point defect to a dislocation", "host": "GaSb", "host_structure": "zinc-blende", "dislocation": "90° Shockley partial", "burgers_vector": "1/6⟨112⟩, 2.50 Å long", "line": "⟨110⟩", "glide_plane": "{111}", "core": "Sb core", "form": "glide set, with the double-period reconstruction", "defect": "Sb vacancy", "series": ["Substitutes for Sb, and its vacancy, at the 90° Shockley partial (Sb core; double period) in GaSb, by defect", "Sb vacancy at the dislocations of GaSb, by dislocation"], "definition": "The defect's energy in the perfect crystal less that at its best place found at the core, each over the same cell without it, so that a positive value means attraction. The defect is defined by the atoms added and removed, and may take any shape. The main value has the Fermi level at the middle of each method's own gap, and on each side the charge that HSE06 makes stable there, among those found. The cores' own bands keep their filling.", "cell": "A periodic cell of 576 atoms, 17.3 Å long along the line, has two straight dislocations of opposite sign, joined by a ribbon of intrinsic stacking fault. Each lies 21 Å from the nearest other, and the cell was strained to cancel its mean stress, except along the line. The two cores are chemically unlike, and can carry opposite charges, which shifts each one's electrostatic potential. One dislocation takes the defect.", "method": "Plane-wave PAW DFT in our DFT code, at 0 K, with no vibrations or spin–orbit coupling. Every run has a cutoff of 330 eV (the middle of its fade, and below the program's default for many elements), with our DFT code's larger frozen core for Sb, and Gaussian smearing of 0.01 eV. r²SCAN relaxed the structures, at its own lattice. The values in HSE06 and a dielectric-dependent r²SCAN hybrid (6.4% exact exchange, which is 1/ε∞ in r²SCAN) are single points on those. Each supercell's energy follows our DFT code's search for lower electronic states, magnetic ones included. The reference is a perfect supercell of 576 atoms with the same length along the line. Forces are under 0.02 eV/Å, at the k-point (¼, ¼, ¼). Charged cells have Kumagai and Oba's correction, with r²SCAN's static permittivity (a mean of 16.8), and the two cells are aligned by the potential at the atoms farthest from the cores. A charge counts only where our own test finds its carriers bound to the defect, and not spread through the cell or along a core. A carrier that only a hybrid's own relaxation would trap is missed.", "search": "At the core the learned potential PET-MAD made 64 relaxations, from unlike sites and from random leaps. At each charge of the main search another learned potential relaxed 44 starts. In 88 more in all, a neighbour had filled the vacancy. DFT relaxed 30 structures: the lowest of those and some sites picked for their strain or bonding, and at other charges its own lowest and some with a bond opened. The perfect crystal was searched likewise, with 31 in DFT.", "known_errors": "This kind of calculation missed its small check against measurements. In Si, r²SCAN binds neutral O 44% and neutral B 90% more strongly than measured, and neutral Au 53% more weakly, though measurements average over sites. A weaker check of sites, mostly against images of nitride alloys, passed with 9 of 10: in eight cases in GaN, AlN and diamond (four from one experiment) r²SCAN puts the solute on the observed side of the core, as its size alone would, and in GaN it picks the dislocation that gathers more Al, but not the one that gathers more Mg. Binding energies in other hosts, and the charge levels, are unchecked. In 15 repeats, a cell with 1.8 times the atoms changed r²SCAN's binding by 0.025 eV (3%) on average, and by up to 0.08 eV (20%) for a charged dopant in GaAs. In 5, a longer line changed it by 0.016 eV (1%) on average. In 29 random cases, two searches from different seeds, one twice as wide and neither with exchanges of atoms, gave main values within 0.05 eV in 25. For a vacancy and an interstitial in SiC they differed by 0.6 and 0.7 eV (19 and 66%). In 6 cases the energy at some charge differed by over 0.1 eV, so the other charges and the levels are less sure. On 67 bindings in 14 semiconductors, r²SCAN in VASP differed by 0.024 eV (2%) on average, and at most by 0.18 eV (43%), for Cu in InP. That leaves out five in which VASP ended in another spin state, and those in which it gave no value. In 58 tests of r²SCAN, PBEsol and RPBE on small cells, these settings gave forces within 0.5% of those at 600 eV with the default cores.", "doubts": ["A charged defect's binding here includes the electrostatic potential of a charged line, which depends on the distance to the other core, and in a real crystal on its screening.", "Some of these results are doubtful; see the notes after them."], "charge": {"at_the_core": -3, "in_the_perfect_crystal": -3}, "binding_energy_eV": {"r²SCAN": 1.92, "HSE06": 2.08, "dielectric-dependent r²SCAN hybrid": 1.99}, "agreement": "All find attraction. They span 0.16 eV, or 8% of their mean size.", "by_charge": {"+3": {"r²SCAN at the core": "not calculated", "r²SCAN in the perfect crystal": "4 Ga at 3.20 Å from the defect's middle, 0.0 μB, and metastable, as freeing carriers to a band gains 0.62 eV"}, "+2": {"r²SCAN at the core": "not calculated", "r²SCAN in the perfect crystal": "4 Ga at 2.55–3.08 Å from the defect's middle, 1.0 μB, and metastable, as freeing carriers to a band gains 0.44 eV"}, "+1": {"r²SCAN at the core": "1 Ga + 1 Sb at 2.30–2.69 Å from the defect's middle, 0.0 μB, and metastable, as freeing carriers to a band gains 0.57 eV", "r²SCAN in the perfect crystal": "2 Ga at 2.06–2.09 Å from the defect's middle, 0.0 μB"}, "0": {"r²SCAN at the core": "1 Ga + 1 Sb at 2.09–2.77 Å from the defect's middle, 1.0 μB, and metastable, as freeing carriers to a band gains 0.60 eV", "r²SCAN in the perfect crystal": "3 Ga at 1.54–2.30 Å from the defect's middle, 1.0 μB, and metastable, as freeing carriers to a band gains 0.28 eV"}, "−1": {"r²SCAN at the core": "1 Ga + 3 Sb at 1.63–2.68 Å from the defect's middle, 0.0 μB", "r²SCAN in the perfect crystal": "3 Sb at 2.31–2.35 Å from the defect's middle, 0.0 μB", "binding_eV": {"r²SCAN": 1.65, "HSE06": 2.11}}, "−2": {"r²SCAN at the core": "leaves holes in a band", "r²SCAN in the perfect crystal": "3 Sb at 2.31–2.36 Å from the defect's middle, 1.0 μB"}, "−3": {"r²SCAN at the core": "3 Sb + 1 Ga at 2.29–2.52 Å from the defect's middle, 0.0 μB", "r²SCAN in the perfect crystal": "3 Sb at 2.31–2.32 Å from the defect's middle, 0.0 μB", "binding_eV": {"r²SCAN": 1.92, "HSE06": 2.08}}}, "charge_levels": {"about": "Transitions between the charges that count, in eV above the perfect crystal's valence edge, so with no shallow, hydrogen-like ones. HSE06 has only the charges that r²SCAN makes stable in or near its gap, at the core or in the crystal. The core's are given only within the window in which the clean core stays neutral, as judged by the clean array's bands and by opening a bond to trap two carriers. Here it's narrowed by a deeper trap, which separate runs found by relaxing a guest's charged form without the guest.", "r²SCAN": {"crystal's_gap": 0.42, "in_the_perfect_crystal": {"+1/−1": 0.01, "−1/−2": 0.16, "−2/−3": 0.27}, "window": [0.07, 0.2], "at_the_core": "none found", "binding_eV_with_the_Fermi_level_at_the_window's_ends": [1.65, 1.85]}, "HSE06": {"crystal's_gap": 0.78, "in_the_perfect_crystal": {"+1/−2": 0.33, "−2/−3": 0.36}, "window": [0.1, 0.42], "at_the_core": {"−1/−3": 0.3}, "binding_eV_with_the_Fermi_level_at_the_window's_ends": [1.52, 2.08]}}, "by_place": {"about": "r²SCAN's binding at each unlike place that it relaxed, with the charge +1 there and in the perfect crystal. It leaves out 8 where the defect didn't hold that charge or the other dislocation changed, which may be lower.", "columns": ["x from the core's middle (Å)", "y", "the clean site's volume (% over the crystal's)", "nearest atoms", "binding (eV)"], "rows": [[0.9, -0.9, 5.1, "1 Ga + 1 Sb at 2.30–2.69 Å from the defect's middle", 1.07], [-9.8, 10.0, 0.2, "2 Ga at 2.08–2.10 Å from the defect's middle", -0.05, "between the dislocations"]]}, "structures_in_r²SCAN": {"about": "Of the main states. Atoms are given in Å from the middle of the defect, with z along the line, and at the core y normal to {111}. The crystal's nearest neighbours are 2.66 Å apart.", "clean_core": {"period_ang": 8.67, "in_8.67_ang_of_line": {"rings_of_3_4_5_or_7_atoms": {"5": 4, "7": 8}, "atoms_without_their_four_usual_neighbours": {"Sb bonded to 3 Ga and 1 Sb": 4}}, "shortest_and_longest_bonds_ang": {"Ga–Sb": [2.6, 2.78], "Sb–Sb": [2.91, 2.91]}, "least_and_greatest_bond_angle_deg": [95, 134]}, "at_the_core": {"ang_from_the_core's_middle": 1.2, "side": "level with its middle", "nearest_atoms": "3 Sb + 1 Ga at 2.29–2.52 Å from the defect's middle", "moment_added_to_the_cell_muB": 0.0, "charge_correction_eV": 0.32, "shape": "An atom of the other element has filled the vacancy, which leaves an antisite and a vacancy of that element.", "atoms": ["Sb 1.91 -1.08 -0.65", "Sb -0.87 2.21 -0.44", "Ga -0.87 -1.15 -1.98", "Sb -0.18 -1.02 2.30", "Ga 3.38 -0.15 1.44", "Ga 1.57 3.36 -0.47", "Sb -3.64 -1.04 -0.55", "Ga -0.75 -3.61 1.95", "Ga 3.28 -0.12 -2.69", "Sb 3.00 2.52 1.65", "Ga -2.14 3.34 1.64", "Ga -1.45 0.01 -4.13", "Ga -0.84 -3.63 -2.33", "Sb 2.34 -1.17 3.65", "Ga 2.67 -3.63 -0.48", "Ga -1.61 -0.16 4.31", "Sb 0.31 -4.71 -0.24", "Ga -2.14 3.46 -2.43", "Sb 3.02 2.55 -2.62", "Sb -1.00 2.47 3.96"]}, "in_the_perfect_crystal": {"nearest_atoms": "3 Sb at 2.31–2.32 Å from the defect's middle", "moment_added_to_the_cell_muB": 0.0, "charge_correction_eV": 0.34, "shape": "An atom of the other element has filled the vacancy, which leaves an antisite and a vacancy of that element.", "atoms": ["Sb 1.05 -0.80 1.90", "Sb 1.05 -0.80 -1.90", "Sb -0.06 2.32 0.00", "Ga -2.81 -0.99 0.00", "Ga -3.60 0.00 -2.08", "Ga -3.60 0.00 2.08", "Ga -2.40 -3.40 0.00", "Ga 2.33 3.47 0.00", "Ga 3.58 -0.06 -2.16", "Ga 3.58 -0.06 2.16", "Ga -1.18 3.52 -2.06", "Ga 0.09 -0.06 -4.24", "Ga 0.09 -0.06 4.24", "Ga -1.18 3.52 2.06", "Ga 1.27 -3.41 2.19", "Ga 1.27 -3.41 -2.19"]}}, "notes_on_the_results": {"doubts": ["In r²SCAN the clean cell would itself take up charge at that Fermi level, so the neutral line isn't the true reference there.", "Our DFT code warned of gap_may_close in HSE06 and the dielectric-dependent r²SCAN hybrid."]}, "run_times": ["r²SCAN relaxation of the host alone in the dipole's cell, with a search for lower electronic states, in our DFT code (576 atoms): 64 s on one H100.", "a search of a defect's sites and shapes, with the learned potential PET-MAD, 2 runs (576 atoms): 175 to 313 s each on 16 vCPUs (AMD EPYC, Intel Xeon).", "r²SCAN relaxation of the defect in the dipole's cell, with a search for lower electronic states, in our DFT code, 30 runs (575 atoms): 61 to 156 s each on one H100.", "relaxations with a learned potential, and not DFT, 21 runs (575 atoms): 3 to 15 s each on one shared H100.", "HSE06 single point of the defect in the dipole's cell, with a search for lower electronic states, in our DFT code, 3 runs (575 atoms): 129 to 144 s each on one H100.", "HSE06 single point of the host alone in the dipole's cell, with a search for lower electronic states, in our DFT code (576 atoms): 132 s on one H100.", "r²SCAN relaxation of carriers that the clean core traps, in the dipole's cell, with a search for lower electronic states, in our DFT code, 2 runs (576 atoms): 67 to 74 s each on one H100.", "HSE06 single point of carriers that the clean core traps, in the dipole's cell, with a search for lower electronic states, in our DFT code (576 atoms): 142 s on one H100.", "dielectric-dependent r²SCAN hybrid single point of the defect in the dipole's cell, with a search for lower electronic states, in our DFT code (575 atoms): 170 s on one H100.", "dielectric-dependent r²SCAN hybrid single point of the host alone in the dipole's cell, with a search for lower electronic states, in our DFT code (576 atoms): 180 s on one H100.", "r²SCAN relaxation of the host alone in the perfect supercell, with a search for lower electronic states, in our DFT code (576 atoms): 57 s on one H100.", "r²SCAN relaxation of the defect in the perfect supercell, with a search for lower electronic states, in our DFT code, 31 runs (575 atoms): 57 to 207 s each on one H100.", "HSE06 single point of the defect in the perfect supercell, with a search for lower electronic states, in our DFT code, 5 runs (575 atoms): 133 to 1,211 s each on one H100.", "HSE06 single point of the host alone in the perfect supercell, with a search for lower electronic states, in our DFT code (576 atoms): 136 s on one H100.", "dielectric-dependent r²SCAN hybrid single point of the defect in the perfect supercell, with a search for lower electronic states, in our DFT code (575 atoms): 178 s on one H100.", "dielectric-dependent r²SCAN hybrid single point of the host alone in the perfect supercell, with a search for lower electronic states, in our DFT code (576 atoms): 161 s on one H100."]}